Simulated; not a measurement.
{"material": "amorphous La₀.₅Tb₀.₅O₁.₀₉N₀.₂₇ on Si", "family": "amorphous insulators on silicon, germanium and other cubic channels", "design": {"channel": "Si", "host": "Tb", "guest": "La", "share": 0.5, "nitrogen": 0.2}, "what": "one periodic stack of amorphous La₀.₅Tb₀.₅O₁.₀₉N₀.₂₇ and Si(001), with two interfaces", "formula": "La23Tb23N16O61Si88", "method": "A stack is periodic, with two abrupt interfaces on Si(001), and has no native oxide, interlayer, hydrogen or fixed charge. The insulator has just enough extra anions to take the electrons of the faces' cut bonds. The insulator was melted and quenched between the faces by the learned potential PET-MAD, with every mass set to 25 u, under restraints that keep the channel whole, its back bonds free of anions, the anions apart and the film unpolarised. Then r²SCAN relaxed it for up to about eight steps at one k-point, with the channel's inner planes held, and lined up the two sides by the potentials at their atoms. The insulator's edges are medians over 6 cells of the glass alone, which PET-MAD quenched and r²SCAN relaxed. They are from PBE0 with 1/ε∞ of exact exchange, in one snapshot of PET-MAD's zero-point and 300 K vibrations. The channel's edges are HSE06's at r²SCAN's lattice, with the valence edge raised as spin–orbit coupling raises r²SCAN's. The code is our DFT code, but for the channel's lattice and spin–orbit shift and the glass's ε∞, which are VASP's.", "check_against_measurements": {"summary": "This method failed its check, against internal photoemission from one group on 12 channels and photoemission from seven groups on silicon. Between channels, a change in the insulator's conduction edge over the channel's valence edge was 0.68 eV off (root mean square), where 0.5 was allowed and predicting no change gives 0.70. A change of insulator was 0.69 eV off for electrons, against 0.64, and 0.87 for holes, against 0.92. Without silica, both were about twice as far off as predicting no change. Against internal photoemission, the conduction edges of insulators other than silica lay 0.5 eV too low on silicon, on average, and 0.5 eV too high on germanium. Barriers for holes were 0.7 eV too high on average, and Al₂O₃'s and HfO₂'s on silicon 0.9 to 2.3 eV too high. Nine of the alloy channels weren't compared, SiGe among them. The channel's gap, which the barrier for electrons subtracts, is unchecked, as are the density, the permittivity and the bonds.", "properties": {}}, "known_limit": "Where our DFT code holds a lanthanide's 4f shell in the core, it uses pslibrary's PAW files with an added f projector. That projector was set by agreement with VASP, so a repeat in VASP isn't wholly independent.", "caveats": ["The potential feels no long-range field, and it sets where the ions near the interface end up, and so the interface's dipole. Melting eight pairs again in r²SCAN moved their mean barriers by up to 0.7 eV, and the standard errors leave that out.", "A stack has a gap if r²SCAN gives it over 0.3 eV at its one k-point. The others are averaged in, and the mean is unsound if they are the majority.", "The learned potential treated Tb as Y. DFT has Tb with its 4f shell in the core, so the edges leave out any 4f levels.", "By our own rule, a cell is partly crystallised if its cations' strongest Bragg peak is over half a perfect crystal's. Glassy ones have 0.15 to 0.4 of it, and some lie between.", "The hybrid's gaps of these glasses can miss those of real films by about 2 eV either way. Silica's is 9.9 eV against a measured 8.9 (Afanas'ev and Stesmans, 2000)."], "against_photoemission": "This very pair wasn't compared. In the check's AlLaO₃ on Si, the insulator's conduction edge over the channel's valence edge is within 0.1 eV of one group's measured value, and the barrier for holes is 0.36 eV above what follows from that group's gap of the insulator. In the check's LaLuO₃ on Si, the insulator's conduction edge over the channel's valence edge is 0.12 eV below one group's measured value, and the barrier for holes is 0.21 eV above what follows from that group's gap of the insulator. In the check's LaScO₃ on Si, the insulator's conduction edge over the channel's valence edge is 0.18 eV below one group's measured value, and the barrier for holes is within 0.1 eV of what follows from that group's gap of the insulator. Nitrogen moves the valence edge, and this design may miss by another amount.", "this_stack": {"electron_barrier_ev": 1.505, "hole_barrier_ev": 0.794, "r2scan_gap_at_one_k_point_ev": 1.091}, "mean_of_all_stacks": {"electron_barrier_ev": 1.072, "hole_barrier_ev": 1.227, "percent_with_a_gap": 80.0}, "partly_crystallised": false, "strongest_bragg_peak_of_the_cations": 0.426, "mean_atom_of_the_channel_faces": {"bonds_to_insulator_anions": 2.0, "bonds_to_insulator_cations": 0.0, "bonds_along_the_face": 0.0, "share_with_under_four_bonds": 0.0}, "largest_force_left_ev_angstrom": 0.081, "quench_ps": 14.1, "structure_from_learned_potential": {"lattice_angstrom": [[10.88, 0.0, 0.0], [0.0, 10.88, 0.0], [0.0, 0.0, 33.157]], "sites_fractional": [["Si", 0.9786, 0.9817, 0.4093], ["Si", 0.2726, 0.273, 0.4083], ["Si", 0.0191, 0.5259, 0.4127], ["Si", 0.2316, 0.7235, 0.4125], ["Si", 0.5274, 0.0194, 0.4141], ["Si", 0.725, 0.2392, 0.4078], ["Si", 0.4844, 0.4888, 0.4125], ["Si", 0.7703, 0.7745, 0.4181], ["Si", 0.123, 0.3795, 0.3708], ["Si", 0.3795, 0.1226, 0.3705], ["Si", 0.126, 0.8718, 0.371], ["Si", 0.3748, 0.6254, 0.3703], ["Si", 0.6208, 0.3811, 0.368], ["Si", 0.8732, 0.1277, 0.3697], ["Si", 0.6289, 0.8744, 0.3725], ["Si", 0.8739, 0.6314, 0.3724], ["Si", 0.0005, 0.2519, 0.3291], ["Si", 0.251, 0.9989, 0.3295], ["Si", 0.9993, 0.7497, 0.3288], ["Si", 0.2504, 0.5008, 0.3285], ["Si", 0.4996, 0.2503, 0.3278], ["Si", 0.7488, 0.9991, 0.3288], ["Si", 0.5013, 0.7525, 0.3301], ["Si", 0.7534, 0.5036, 0.3292], ["Si", 0.125, 0.125, 0.2871], ["Si", 0.375, 0.375, 0.2871], ["Si", 0.125, 0.625, 0.2871], ["Si", 0.375, 0.875, 0.2871], ["Si", 0.625, 0.125, 0.2871], ["Si", 0.875, 0.375, 0.2871], ["Si", 0.625, 0.625, 0.2871], ["Si", 0.875, 0.875, 0.2871], ["Si", 0.0, 0.0, 0.2461], ["Si", 0.25, 0.25, 0.2461], ["Si", 0.0, 0.5, 0.2461], ["Si", 0.25, 0.75, 0.2461], ["Si", 0.5, 0.0, 0.2461], ["Si", 0.75, 0.25, 0.2461], ["Si", 0.5, 0.5, 0.2461], ["Si", 0.75, 0.75, 0.2461], ["Si", 0.125, 0.375, 0.2051], ["Si", 0.375, 0.125, 0.2051], ["Si", 0.125, 0.875, 0.2051], ["Si", 0.375, 0.625, 0.2051], ["Si", 0.625, 0.375, 0.2051], ["Si", 0.875, 0.125, 0.2051], ["Si", 0.625, 0.875, 0.2051], ["Si", 0.875, 0.625, 0.2051], ["Si", 0.0, 0.25, 0.1641], ["Si", 0.25, 0.0, 0.1641], ["Si", 0.0, 0.75, 0.1641], ["Si", 0.25, 0.5, 0.1641], ["Si", 0.5, 0.25, 0.1641], ["Si", 0.75, 0.0, 0.1641], ["Si", 0.5, 0.75, 0.1641], ["Si", 0.75, 0.5, 0.1641], ["Si", 0.125, 0.125, 0.123], ["Si", 0.375, 0.375, 0.123], ["Si", 0.125, 0.625, 0.123], ["Si", 0.375, 0.875, 0.123], ["Si", 0.625, 0.125, 0.123], ["Si", 0.875, 0.375, 0.123], ["Si", 0.625, 0.625, 0.123], ["Si", 0.875, 0.875, 0.123], ["Si", 0.0019, 0.999, 0.0805], ["Si", 0.2537, 0.2491, 0.0818], ["Si", 0.0013, 0.5026, 0.0824], ["Si", 0.2495, 0.7517, 0.082], ["Si", 0.504, 0.0, 0.0829], ["Si", 0.75, 0.2495, 0.0805], ["Si", 0.5037, 0.4982, 0.081], ["Si", 0.7521, 0.7498, 0.081], ["Si", 0.1374, 0.3857, 0.0428], ["Si", 0.391, 0.1321, 0.0419], ["Si", 0.1286, 0.8755, 0.0386], ["Si", 0.383, 0.6326, 0.0422], ["Si", 0.6252, 0.3733, 0.0374], ["Si", 0.8798, 0.1269, 0.0387], ["Si", 0.6307, 0.8809, 0.0405], ["Si", 0.8838, 0.6311, 0.0397], ["Si", 0.9959, 0.2801, 0.0041], ["Si", 0.2862, 0.9873, 0.0048], ["Si", 0.0285, 0.7288, 0.994], ["Si", 0.2429, 0.531, 0.0011], ["Si", 0.5189, 0.2285, 0.9916], ["Si", 0.7315, 0.0229, 0.9972], ["Si", 0.4891, 0.7731, 0.0003], ["Si", 0.7793, 0.482, 0.0014], ["O", 0.273, 0.1419, 0.596], ["N", 0.9776, 0.7757, 0.9479], ["O", 0.537, 0.9106, 0.7351], ["N", 0.7786, 0.7622, 0.6052], ["Tb", 0.0609, 0.4575, 0.8357], ["O", 0.7214, 0.6321, 0.8115], ["Tb", 0.2399, 0.7717, 0.6738], ["La", 0.9798, 0.2469, 0.4705], ["O", 0.0345, 0.0951, 0.7152], ["O", 0.328, 0.396, 0.6329], ["O", 0.771, 0.3183, 0.7316], ["O", 0.6313, 0.1303, 0.4259], ["O", 0.6478, 0.8988, 0.5316], ["O", 0.1282, 0.4919, 0.7015], ["Tb", 0.5161, 0.2489, 0.8757], ["O", 0.0661, 0.6644, 0.8472], ["La", 0.5502, 0.2919, 0.7396], ["Tb", 0.4905, 0.6982, 0.7359], ["N", 0.4824, 0.9762, 0.4608], ["O", 0.0584, 0.2392, 0.9615], ["O", 0.8757, 0.8826, 0.4236], ["O", 0.1587, 0.9593, 0.8928], ["O", 0.4868, 0.2043, 0.68], ["La", 0.7559, 0.0177, 0.8751], ["Tb", 0.042, 0.6535, 0.7363], ["O", 0.4917, 0.4926, 0.7364], ["O", 0.6847, 0.7067, 0.712], ["Tb", 0.4826, 0.0072, 0.6803], ["La", 0.6803, 0.6181, 0.6471], ["Tb", 0.7715, 0.7473, 0.9456], ["O", 0.2346, 0.2272, 0.4537], ["O", 0.8211, 0.4579, 0.6361], ["O", 0.9554, 0.0006, 0.6035], ["Tb", 0.7113, 0.3783, 0.5693], ["O", 0.0425, 0.0412, 0.4493], ["O", 0.9504, 0.1341, 0.8966], ["Tb", 0.7427, 0.5123, 0.4647], ["N", 0.3296, 0.7372, 0.8859], ["O", 0.206, 0.9638, 0.5227], ["La", 0.5071, 0.7679, 0.4861], ["Tb", 0.9905, 0.792, 0.6086], ["O", 0.7098, 0.2233, 0.8881], ["N", 0.4062, 0.6554, 0.6686], ["O", 0.4929, 0.9994, 0.6137], ["O", 0.5532, 0.7109, 0.9605], ["O", 0.8775, 0.4194, 0.8504], ["O", 0.8503, 0.1013, 0.5061], ["O", 0.9504, 0.816, 0.763], ["La", 0.0289, 0.9987, 0.9459], ["O", 0.2753, 0.97, 0.691], ["O", 0.7323, 0.53, 0.9566], ["N", 0.1223, 0.5817, 0.5883], ["O", 0.2878, 0.7761, 0.4549], ["Tb", 0.0205, 0.5068, 0.6434], ["N", 0.1383, 0.6271, 0.9828], ["La", 0.8716, 0.3261, 0.9116], ["O", 0.7015, 0.0108, 0.6745], ["Tb", 0.2421, 0.301, 0.9311], ["Tb", 0.516, 0.4889, 0.9475], ["N", 0.5771, 0.2474, 0.5326], ["O", 0.3809, 0.3746, 0.4185], ["Tb", 0.155, 0.6446, 0.9131], ["Tb", 0.6546, 0.0824, 0.4995], ["O", 0.2415, 0.0561, 0.9635], ["O", 0.0971, 0.2682, 0.8097], ["O", 0.7396, 0.7813, 0.8845], ["La", 0.7615, 0.8927, 0.731], ["O", 0.7118, 0.9198, 0.8049], ["Tb", 0.8725, 0.7725, 0.8249], ["N", 0.2175, 0.7496, 0.7435], ["O", 0.7049, 0.2151, 0.6107], ["N", 0.2454, 0.0128, 0.8026], ["N", 0.5074, 0.2142, 0.8047], ["N", 0.0381, 0.2919, 0.646], ["O", 0.5692, 0.4742, 0.5999], ["O", 0.9584, 0.4721, 0.4537], ["O", 0.3869, 0.881, 0.9854], ["O", 0.3231, 0.4304, 0.5448], ["La", 0.4703, 0.2446, 0.6097], ["O", 0.1906, 0.8732, 0.6155], ["La", 0.7727, 0.4474, 0.7918], ["Tb", 0.2982, 0.2182, 0.8036], ["O", 0.974, 0.494, 0.7743], ["La", 0.3615, 0.9413, 0.9104], ["La", 0.5089, 0.9801, 0.8019], ["O", 0.4523, 0.7517, 0.8025], ["La", 0.2582, 0.0018, 0.4596], ["N", 0.9822, 0.8016, 0.5385], ["La", 0.2409, 0.7816, 0.8219], ["La", 0.3762, 0.5804, 0.5963], ["La", 0.4286, 0.3486, 0.4952], ["La", 0.1519, 0.689, 0.5249], ["O", 0.1219, 0.4426, 0.8994], ["O", 0.1261, 0.6244, 0.4287], ["N", 0.4619, 0.2822, 0.948], ["Tb", 0.3294, 0.9436, 0.5763], ["O", 0.301, 0.2267, 0.8738], ["O", 0.7702, 0.3048, 0.4491], ["Tb", 0.3266, 0.46, 0.6951], ["N", 0.7238, 0.7204, 0.4627], ["O", 0.5362, 0.4707, 0.8849], ["Tb", 0.7886, 0.7399, 0.5347], ["Tb", 0.0053, 0.0137, 0.5376], ["La", 0.8253, 0.2488, 0.6649], ["La", 0.7133, 0.9771, 0.6048], ["O", 0.8826, 0.3748, 0.9886], ["O", 0.7814, 0.9588, 0.9554], ["La", 0.5554, 0.6729, 0.8571], ["O", 0.2803, 0.305, 0.742], ["N", 0.5297, 0.5237, 0.4596], ["Tb", 0.1494, 0.9542, 0.7458], ["O", 0.5283, 0.0236, 0.8737], ["O", 0.7661, 0.5307, 0.5274], ["O", 0.3678, 0.753, 0.5457], ["O", 0.0287, 0.7087, 0.6708], ["O", 0.0634, 0.2211, 0.53], ["La", 0.1613, 0.3322, 0.5796], ["Tb", 0.0813, 0.0789, 0.8471], ["La", 0.0669, 0.3064, 0.7352], ["O", 0.6299, 0.1261, 0.9838], ["O", 0.9376, 0.9502, 0.8423], ["O", 0.311, 0.4826, 0.9593], ["La", 0.121, 0.084, 0.6474]]}, "structure_after_r2scan": {"lattice_angstrom": [[10.88, 0.0, 0.0], [0.0, 10.88, 0.0], [0.0, 0.0, 33.157]], "sites_fractional": [["Si", 0.9728, 0.9785, 0.409], ["Si", 0.2666, 0.272, 0.4069], ["Si", 0.0149, 0.523, 0.4115], ["Si", 0.2265, 0.7223, 0.4106], ["Si", 0.5204, 0.0175, 0.4128], ["Si", 0.7193, 0.2358, 0.4068], ["Si", 0.4776, 0.4876, 0.4111], ["Si", 0.7639, 0.773, 0.4169], ["Si", 0.119, 0.3787, 0.3695], ["Si", 0.3748, 0.1219, 0.3696], ["Si", 0.1211, 0.8715, 0.3701], ["Si", 0.3716, 0.6255, 0.3691], ["Si", 0.6171, 0.3802, 0.3675], ["Si", 0.8696, 0.126, 0.3692], ["Si", 0.6257, 0.8748, 0.3717], ["Si", 0.8696, 0.6304, 0.372], ["Si", 0.998, 0.2494, 0.3286], ["Si", 0.2483, 0.9972, 0.3289], ["Si", 0.9968, 0.7475, 0.3284], ["Si", 0.2487, 0.4994, 0.3278], ["Si", 0.4972, 0.2485, 0.3274], ["Si", 0.747, 0.9976, 0.3282], ["Si", 0.5003, 0.7517, 0.3293], ["Si", 0.7516, 0.5016, 0.3288], ["Si", 0.125, 0.125, 0.2871], ["Si", 0.375, 0.375, 0.2871], ["Si", 0.125, 0.625, 0.2871], ["Si", 0.375, 0.875, 0.2871], ["Si", 0.625, 0.125, 0.2871], ["Si", 0.875, 0.375, 0.2871], ["Si", 0.625, 0.625, 0.2871], ["Si", 0.875, 0.875, 0.2871], ["Si", 0.0, 0.0, 0.2461], ["Si", 0.25, 0.25, 0.2461], ["Si", 0.0, 0.5, 0.2461], ["Si", 0.25, 0.75, 0.2461], ["Si", 0.5, 0.0, 0.2461], ["Si", 0.75, 0.25, 0.2461], ["Si", 0.5, 0.5, 0.2461], ["Si", 0.75, 0.75, 0.2461], ["Si", 0.125, 0.375, 0.2051], ["Si", 0.375, 0.125, 0.2051], ["Si", 0.125, 0.875, 0.2051], ["Si", 0.375, 0.625, 0.2051], ["Si", 0.625, 0.375, 0.2051], ["Si", 0.875, 0.125, 0.2051], ["Si", 0.625, 0.875, 0.2051], ["Si", 0.875, 0.625, 0.2051], ["Si", 0.0, 0.25, 0.1641], ["Si", 0.25, 0.0, 0.1641], ["Si", 0.0, 0.75, 0.1641], ["Si", 0.25, 0.5, 0.1641], ["Si", 0.5, 0.25, 0.1641], ["Si", 0.75, 0.0, 0.1641], ["Si", 0.5, 0.75, 0.1641], ["Si", 0.75, 0.5, 0.1641], ["Si", 0.125, 0.125, 0.123], ["Si", 0.375, 0.375, 0.123], ["Si", 0.125, 0.625, 0.123], ["Si", 0.375, 0.875, 0.123], ["Si", 0.625, 0.125, 0.123], ["Si", 0.875, 0.375, 0.123], ["Si", 0.625, 0.625, 0.123], ["Si", 0.875, 0.875, 0.123], ["Si", 0.0012, 0.9986, 0.0808], ["Si", 0.2532, 0.2486, 0.0818], ["Si", 0.0013, 0.501, 0.0822], ["Si", 0.2488, 0.7504, 0.0821], ["Si", 0.5028, 0.9996, 0.0833], ["Si", 0.7487, 0.2487, 0.0807], ["Si", 0.5035, 0.4974, 0.0812], ["Si", 0.752, 0.7487, 0.0811], ["Si", 0.1347, 0.3816, 0.0421], ["Si", 0.3864, 0.1278, 0.0418], ["Si", 0.1232, 0.871, 0.039], ["Si", 0.379, 0.6268, 0.0425], ["Si", 0.6199, 0.3684, 0.0375], ["Si", 0.8754, 0.1226, 0.0391], ["Si", 0.6264, 0.8771, 0.0413], ["Si", 0.88, 0.627, 0.0394], ["Si", 0.9905, 0.2748, 0.0043], ["Si", 0.2805, 0.9822, 0.005], ["Si", 0.0239, 0.7234, 0.9942], ["Si", 0.2395, 0.5267, 0.0004], ["Si", 0.5139, 0.223, 0.9917], ["Si", 0.7257, 0.0176, 0.9977], ["Si", 0.484, 0.7683, 0.0013], ["Si", 0.7736, 0.4763, 0.0017], ["O", 0.2578, 0.1318, 0.5953], ["N", 0.97, 0.7682, 0.9484], ["O", 0.5194, 0.8988, 0.7338], ["N", 0.7645, 0.7509, 0.6033], ["Tb", 0.055, 0.4445, 0.8359], ["O", 0.7082, 0.6184, 0.8096], ["Tb", 0.2212, 0.7579, 0.6724], ["La", 0.9703, 0.2424, 0.4702], ["O", 0.0105, 0.0842, 0.7119], ["O", 0.3142, 0.3832, 0.6272], ["O", 0.7659, 0.3083, 0.7311], ["O", 0.6244, 0.1281, 0.4245], ["O", 0.6368, 0.8963, 0.5319], ["O", 0.1124, 0.4777, 0.7], ["Tb", 0.5044, 0.2377, 0.8729], ["O", 0.055, 0.6539, 0.8463], ["La", 0.5462, 0.2819, 0.7385], ["Tb", 0.4702, 0.6805, 0.7334], ["N", 0.476, 0.9709, 0.459], ["O", 0.0491, 0.23, 0.9617], ["O", 0.8717, 0.8782, 0.4233], ["O", 0.1482, 0.9495, 0.8928], ["O", 0.4667, 0.2025, 0.6798], ["La", 0.7439, 0.0056, 0.8736], ["Tb", 0.0259, 0.6396, 0.7351], ["O", 0.4696, 0.4743, 0.7347], ["O", 0.6631, 0.6925, 0.709], ["Tb", 0.4625, 0.0022, 0.6801], ["La", 0.6629, 0.6071, 0.6441], ["Tb", 0.7635, 0.7386, 0.9457], ["O", 0.2265, 0.2275, 0.4522], ["O", 0.7985, 0.443, 0.6331], ["O", 0.9385, 0.9896, 0.6013], ["Tb", 0.6996, 0.3708, 0.5677], ["O", 0.035, 0.0374, 0.4491], ["O", 0.9382, 0.1216, 0.897], ["Tb", 0.7338, 0.5103, 0.462], ["N", 0.3234, 0.7263, 0.8848], ["O", 0.1979, 0.973, 0.5217], ["La", 0.494, 0.7605, 0.485], ["Tb", 0.9789, 0.778, 0.6061], ["O", 0.6999, 0.2131, 0.885], ["N", 0.3873, 0.6396, 0.6667], ["O", 0.4776, 0.9896, 0.6139], ["O", 0.5469, 0.7064, 0.9616], ["O", 0.8722, 0.4119, 0.8527], ["O", 0.8364, 0.0958, 0.504], ["O", 0.9345, 0.8053, 0.7615], ["La", 0.0201, 0.9905, 0.9459], ["O", 0.2551, 0.9581, 0.6903], ["O", 0.7253, 0.5209, 0.9568], ["N", 0.1018, 0.5788, 0.5897], ["O", 0.2835, 0.7741, 0.4526], ["Tb", 0.9984, 0.4955, 0.6426], ["N", 0.1386, 0.6276, 0.9834], ["La", 0.86, 0.3131, 0.912], ["O", 0.6858, 0.0066, 0.6749], ["Tb", 0.2341, 0.2909, 0.9312], ["Tb", 0.5082, 0.4803, 0.9457], ["N", 0.552, 0.2427, 0.532], ["O", 0.3755, 0.3729, 0.4171], ["Tb", 0.1451, 0.6373, 0.9124], ["Tb", 0.6395, 0.0779, 0.4988], ["O", 0.2341, 0.0485, 0.9636], ["O", 0.0803, 0.2544, 0.8084], ["O", 0.7306, 0.7701, 0.884], ["La", 0.7419, 0.8775, 0.7296], ["O", 0.6961, 0.9045, 0.8042], ["Tb", 0.861, 0.7581, 0.8241], ["N", 0.2009, 0.7379, 0.7425], ["O", 0.6898, 0.2016, 0.6083], ["N", 0.2284, 1.0, 0.7999], ["N", 0.4935, 0.1983, 0.8023], ["N", 0.0219, 0.281, 0.6428], ["O", 0.5518, 0.468, 0.5953], ["O", 0.9557, 0.4704, 0.4529], ["O", 0.3813, 0.8755, 0.9865], ["O", 0.2809, 0.4492, 0.536], ["La", 0.4589, 0.2287, 0.6066], ["O", 0.1764, 0.8637, 0.6141], ["La", 0.7644, 0.4307, 0.7934], ["Tb", 0.2831, 0.2046, 0.8006], ["O", 0.9621, 0.4813, 0.7749], ["La", 0.3516, 0.9273, 0.91], ["La", 0.4943, 0.9659, 0.8006], ["O", 0.4362, 0.7349, 0.8003], ["La", 0.2521, 0.9997, 0.4594], ["N", 0.9726, 0.7886, 0.536], ["La", 0.2279, 0.77, 0.8194], ["La", 0.3592, 0.5732, 0.5949], ["La", 0.4092, 0.3536, 0.4943], ["La", 0.1373, 0.6583, 0.5237], ["O", 0.1121, 0.4346, 0.9004], ["O", 0.1232, 0.6208, 0.4263], ["N", 0.4558, 0.2741, 0.948], ["Tb", 0.3155, 0.9321, 0.5746], ["O", 0.2872, 0.2206, 0.8722], ["O", 0.7644, 0.3022, 0.4479], ["Tb", 0.3097, 0.4322, 0.6917], ["N", 0.7139, 0.7193, 0.4611], ["O", 0.5248, 0.4585, 0.8828], ["Tb", 0.7772, 0.7325, 0.5327], ["Tb", 0.9924, 0.0042, 0.5352], ["La", 0.8106, 0.2303, 0.6626], ["La", 0.6989, 0.9638, 0.6036], ["O", 0.8786, 0.3708, 0.9891], ["O", 0.7735, 0.9505, 0.9562], ["La", 0.5427, 0.6616, 0.8549], ["O", 0.255, 0.2867, 0.7396], ["N", 0.5193, 0.5236, 0.4585], ["Tb", 0.1243, 0.9413, 0.744], ["O", 0.5152, 0.0122, 0.873], ["O", 0.7561, 0.5224, 0.525], ["O", 0.3538, 0.7433, 0.5438], ["O", 0.0113, 0.6985, 0.6706], ["O", 0.0446, 0.2156, 0.5302], ["La", 0.1484, 0.3209, 0.5788], ["Tb", 0.0688, 0.0685, 0.8464], ["La", 0.0428, 0.2936, 0.7345], ["O", 0.6261, 0.122, 0.9837], ["O", 0.9241, 0.9409, 0.8397], ["O", 0.3041, 0.4757, 0.9586], ["La", 0.1034, 0.0709, 0.6455]]}, "definitions": "The barrier for holes is the channel's valence edge less the insulator's, and that for electrons is the insulator's conduction edge less the channel's. By our own rule, the glass's valence edge passes over one filled level for every 20 anions, which in oxides usually puts it 0.2 to 0.7 eV under the highest, and with nitrogen can put it further. Its conduction edge passes over up to as many empty levels that are spread over fewer than ten atoms.", "run_times": ["r²SCAN and HSE06 on the channel's crystal in our DFT code (8 atoms): 26 s on 16 vCPUs (Intel Xeon).", "melt, quench and vibrations of the glass with PET-MAD, 6 runs (95 atoms): 1,534 to 2,235 s each on 4 vCPUs (AMD EPYC).", "r²SCAN relaxation of the glass in our DFT code, 6 runs (95 atoms): 331 to 864 s each on 16 vCPUs (AMD EPYC, Intel Xeon).", "levels of the glass in our DFT code, once with HSE06 and twice with dielectric-dependent PBE0, 6 runs (95 atoms): 306 to 1,058 s each on 16 vCPUs (AMD EPYC, Intel Xeon).", "melt and quench of the insulator on the channel with PET-MAD, 10 runs (211 atoms): 550 to 1,166 s each on 16 vCPUs (AMD EPYC, Intel Xeon).", "r²SCAN relaxation of the stack in our DFT code, 10 runs (211 atoms): 179 to 381 s each on 16 vCPUs (AMD EPYC)."]}